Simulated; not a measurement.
{"property": "adsorption energy", "adsorbate": "benzotriazole", "adsorbate_name": "benzotriazole", "adsorbate_formula": "C6H5N3", "surface": "Mo(110), with half a layer of O in threefold hollows (2×1)", "series": ["Adsorption of aromatic rings on Mo(110), with half a layer of O in threefold hollows (2×1), changing the ring", "Adsorption of benzotriazole on metals with adsorbed O, changing the metal, with its usual cover of O", "Adsorption of benzotriazole on the metals, nitrides and oxides that meet in selective deposition, changing the surface"], "definition": "The energy of the slab with one adsorbate, less those of the relaxed clean slab and the free adsorbate, so that a negative one means binding. It has no zero-point, thermal or spin–orbit term.", "method": "Plane-wave PAW DFT, with a dipole correction and Gaussian smearing of 0.2 eV, extrapolated to none. r²SCAN+rVV10 relaxed the slabs at a cutoff of 570 eV with a Γ-centred 3×3 mesh. rev-vdW-DF2 and vdW-DF2 each relaxed the lowest structure and its references again, with no search of its own (so a looser form may be lower in it) and with the slab scaled to its own lattice, at 510 eV (570 for vdW-DF2). The free adsorbate is in a box, at Γ with 0.01 eV of smearing, relaxed from a conformer that the learned potential OrbMol chose. The DFT code's cutoffs are the middle of a smooth edge, and its single points have its search for lower electronic states. The slab's runs have no spin.", "slab": "The slab was cut from the bulk crystal, with 4 atomic layers. The lowest 2 are held at the bulk's places. Its cell has 64 Mo and 8 O, and one adsorbate on one side, which is 0.89 per nm².", "search": "The learned potential PET-MAD with D3 and another learned potential proposed poses from 240 starts and 64 further moves. DFT took a few steps in 10 trials, and went on to relax 3. The search was for the whole molecule, and didn't look for its reactions, whose products may lie much lower. Starts were put in contact, so a barrier may lie between the gas and a structure here.", "known_errors": "This sort of face wasn't checked against measurements. On others r²SCAN+rVV10 mostly bound small adsorbates too strongly, with mean errors of 23% for atoms, radicals and CO on bare metals, 31% for other molecules there and 41% on bare conducting compounds. Against the RPA on its own structures, on Cu, Ru, Mo and TiN, r²SCAN+rVV10 bound molecules more strongly by 0.42 eV on average (44%, in 38 cases), and atoms and radicals by 0.45 eV (12%, in 17). rev-vdW-DF2 did so by 21% and 13%. In 70 random cases, two searches that were at least as thorough as this one differed by over 0.05 eV in five (by up to 1.2 eV, or about 50%), and in a sixth only one of them found a minimum with the molecule whole. So a lower structure is missed in a few per cent or more. In 25 cases, 1.3 to 2 times the area moved the energy by 0.02 eV on average (1%), and 0.19 at most. On ten metallic faces two more held layers moved CO's and O's energies by 0.06 eV on average (2%), and by 0.13 at most.", "notes": ["The pattern of O is borrowed from W(110)."], "adsorption_energy_eV": {"r²SCAN+rVV10": -2.2, "rev-vdW-DF2": -1.99, "vdW-DF2": -1.39}, "agreement": "The 3 functionals agree on the sign. They span 0.81 eV, or 37% of r²SCAN+rVV10's value.", "log10_of_the_desorption_rate_per_s": {"about": "Only an estimate, which takes the binding energy for the barrier. Its prefactor of 1e16 per second is assumed, and could be off by two or three powers of ten. Each 0.1 eV of error in the energy is about another, and r²SCAN+rVV10 mostly binds too strongly, so the true rate is probably higher, and may lie outside the range. A reaction may come first.", "150 °C": {"r²SCAN+rVV10": -10, "range_over_the_functionals": [-10, -1]}, "300 °C": {"r²SCAN+rVV10": -3, "range_over_the_functionals": [-3, 4]}}, "in_r²SCAN+rVV10": {"geometry": {"about": "A bond here is a distance within 0.4 Å of the sum of two covalent radii, or 0.3 Å with H.", "binding": "2 of its N are each bonded to 2 Mo of the surface.", "bonds_to_the_surface": {"adsorbate N (which had bonds to 2 N) to surface Mo (which had 1 O among its neighbours)": {"ang": [2.11, 2.65], "bond_index_ICOBI": [0.47, 0.09]}, "adsorbate N (which had bonds to 1 C and 1 N) to surface Mo (which had 2 O among its neighbours)": {"ang": [2.23], "bond_index_ICOBI": [0.32]}, "adsorbate N (which had bonds to 1 C and 1 N) to surface Mo (which had 1 O among its neighbours)": {"ang": [2.3], "bond_index_ICOBI": [0.26]}}, "height_of_its_lowest_N_over_the_outermost_O_ang": 0.71, "its_most_changed_bonds_free_and_adsorbed_ang": {"N–N": [[1.288, 1.356], [1.359, 1.341]], "N–H": [[1.005, 1.017]], "C–N": [[1.376, 1.387], [1.358, 1.368]]}, "largest_move_in_the_slab_but_for_H_ang": {"O": 0.15}, "shortest_distance_to_its_periodic_images_ang": 6.89}, "parts_of_the_energy_eV": {"straining_the_slab": 0.26, "straining_the_adsorbate": 0.21, "joining_the_two_in_those_shapes": -2.67}, "rVV10's_term_within_the_whole_eV": -0.61, "bader_charges_e": {"net_on_the_adsorbate's_atoms": -0.23, "at_its_closest_bonds_before_and_after": {"surface Mo (which had 2 O among its neighbours)": [0.62, 0.8], "adsorbate N (which had bonds to 1 C and 1 N)": [-0.53, -0.79], "adsorbate N (which had bonds to 2 N)": [-0.05, -0.27], "surface Mo (which had 1 O among its neighbours)": [0.37, 0.52]}}, "dipole_of_the_free_adsorbate_debye": 4.06, "work_function_clean_and_covered_eV": [5.17, 3.77], "d_band_centre_of_the_clean_site_from_the_fermi_level_eV": {"Mo": -0.37}, "other_relaxed_structures": [{"binding": "1 of its N is bonded to 1 Mo of the surface; 1 of its N is bonded to 2 Mo of the surface. It donates 1 hydrogen bond.", "closest_bonds": ["adsorbate N (which had bonds to 1 C and 1 N) to surface Mo (which had 1 O among its neighbours), 2.11 Å", "adsorbate N (which had bonds to 2 N) to surface Mo (which had 1 O among its neighbours), 2.18 Å"], "energy_from_the_same_zero_eV": -2.1}], "structure": {"about": "In Å, from the slab's nearest atom, with z along the outward normal.", "cell_ang": [[10.891, 0.0, 0.0], [-3.63, 10.268, 0.0], [0.0, 0.0, 29.0]], "adsorbate": ["C -1.15 -5.32 3.64", "C -0.47 -4.32 4.35", "C -0.35 -3.03 3.85", "C -0.92 -2.79 2.61", "N -1.01 -1.66 1.84", "N -1.62 -1.93 0.68", "N -1.96 -3.24 0.67", "C -1.58 -3.80 1.89", "C -1.72 -5.08 2.40", "H -1.22 -6.31 4.07", "H -0.04 -4.56 5.31", "H 0.17 -2.25 4.40", "H -0.43 -0.82 1.82", "H -2.25 -5.85 1.85"], "nearest_atoms_of_the_slab": ["O 0.00 0.00 0.00", "Mo -1.58 -0.89 -1.16", "Mo -3.24 -3.58 -1.12", "Mo -0.60 -3.55 -1.15", "O -3.77 -5.28 -0.03", "O 0.88 -2.65 -0.01", "O -2.84 -7.79 -0.04", "O -4.69 -2.63 -0.04", "Mo -2.34 -6.17 -1.18", "Mo -4.17 -1.01 -1.18", "Mo 1.30 -1.02 -1.18", "O -1.04 2.49 -0.06"]}}, "as_the_other_functionals_relaxed_it": {"rev-vdW-DF2": {"lattice_longer_by_percent": 0.1, "binding": "1 of its N is bonded to 1 Mo of the surface; 1 of its N is bonded to 2 Mo of the surface.", "bond_from_its_N_to_Mo_ang": 2.11}, "vdW-DF2": {"lattice_longer_by_percent": 2.7, "binding": "1 of its N is bonded to 1 Mo of the surface; 1 of its N is bonded to 2 Mo of the surface.", "bond_from_its_N_to_Mo_ang": 2.19}}, "orbital_levels_from_the_vacuum_eV": {"about": "An empty level within 1.2 eV of the vacuum is left out.", "r²SCAN+rVV10": {"free_adsorbate": {"highest_filled": -6.32, "lowest_empty": -2.14}}}, "runs_below": "They are those on the slab with its adsorbate, and any that ran out of memory. The references' had like inputs, and are left out with their warnings. The first steps were stopped after six on purpose, which the DFT code can call a failure.", "run_times": ["relaxations with a learned potential, and not DFT (86 atoms): 47 s on one shared H100.", "search for poses with the learned potential PET-MAD-S 1.6.0 and D3 (86 atoms): 1,055 s on 16 vCPUs (AMD EPYC).", "r²SCAN+rVV10 first steps from several poses in the DFT code, 3 runs (86 atoms): 1,228 to 2,054 s each on 8 vCPUs (AMD EPYC).", "r²SCAN+rVV10 relaxation, 3 runs (86 atoms): 1,070 to 1,801 s each on 8 vCPUs (AMD EPYC).", "r²SCAN+rVV10 single point, 2 runs (86 atoms): 231 to 408 s each on 16 vCPUs (AMD EPYC).", "run in the DFT code that needed more memory, 2 runs: 133 to 353 s each on 8 vCPUs (AMD EPYC).", "rev-vdW-DF2 relaxation (86 atoms): 1,286 s on 8 vCPUs (AMD EPYC).", "rev-vdW-DF2 single point (86 atoms): 68 s on 16 vCPUs (AMD EPYC).", "vdW-DF2 relaxation (86 atoms): 973 s on 16 vCPUs (AMD EPYC).", "vdW-DF2 single point (86 atoms): 82 s on 16 vCPUs (AMD EPYC)."]}